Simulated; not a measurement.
{"formula": "LiZn2InS4", "space_group": "I-42m", "property": "orbital make-up of the electronic states", "method": {"name": "r²SCAN, with Löwdin's projections of the states", "program": "our DFT code", "known_error": "In our tests on 61 crystals, our DFT code and VASP agreed within 0.05 eV on a centre and 1 point on a share nine times in ten, but another choice of orbitals often changes a share by 10 to 60% of itself, and typically moves a centre by 0.1 eV, or by 0.3 for an early metal's d and 0.7 for a metal's p."}, "notes": ["Our DFT code projects the states on free atoms' orbitals, made orthogonal by Löwdin's method, and our own script averages over energy, so counts and shares are approximate.", "A shell's centre is the mean energy of the middle 80% of its filled states, over all its element's atoms, and its marks are the means around their 10% and 90% points. Its count includes its share of the bonds, so a formally empty shell has one too.", "In our tests against measurement (in arXiv:1505.05245 and arXiv:2007.11150), r²SCAN put the d states of Zn and Cd 1.6 to 3.2 eV too high.", "Energies are from the valence-band top, and states are counted down to −17 eV. A shell may have gaps between its marks, so its centre is a mean and needn't be a level. Weight in a distant band can pull a mark far out, and the centre too.", "The shares of the highest filled and the lowest empty state are means over any states that are degenerate with them. Those within 0.3 eV can differ, since a flatter band nearby can outweigh that state.", "These states are calculated without spin–orbit coupling, which would split In 5p.", "The remaining notes are on the crystal's structure and ground state.", "The gap in r²SCAN is typically 20 to 30% too narrow, by our tests."], "caution": "Some of these results are doubtful; see the notes after them.", "values": {"filled_shells": {"Zn 3d": {"electrons_per_atom": 10.0, "centre_eV": -5.85, "lower_mark_eV": -6.1, "upper_mark_eV": -5.1}, "In 5s": {"electrons_per_atom": 0.9, "centre_eV": -6.23, "lower_mark_eV": -12.6, "upper_mark_eV": -3.5}, "In 5p": {"electrons_per_atom": 1.6, "centre_eV": null, "lower_mark_eV": null, "upper_mark_eV": -1.5}, "S 3p": {"electrons_per_atom": 5.1, "centre_eV": -2.06, "lower_mark_eV": -4.9, "upper_mark_eV": -0.6}}, "shares_within_0.3_eV_of_the_valence_band_top_percent": {"S 3p": 92, "Zn 3d": 5, "In 5p": 1, "the rest": 3}, "shares_within_0.3_eV_of_the_conduction_band_bottom_percent": {"In 5s": 21, "S 3p": 19, "the rest": 60}, "shares_of_the_highest_filled_state_percent": {"S 3p": 93, "Zn 3d": 5, "the rest": 2}, "shares_of_the_lowest_empty_state_percent": {"In 5s": 20, "S 3p": 13, "the rest": 67}}, "structure": {"cell": {"a": 5.501, "c": 11.097}, "sites": [["Li", "2a", 0, 0, 0], ["Zn", "4d", 0, 0.5, 0.25], ["In", "2b", 0, 0, 0.5], ["S", "8i", 0.244, 0.244, 0.1316]], "relaxed_in": "r²SCAN", "starting_structure": "a calculated one, made by putting other elements into a structure from the Materials Project or the Crystallography Open Database and relaxing it with the learned potential PET-OMat"}, "ground_state": {"method": "r²SCAN", "program": "our DFT code", "energy_above_hull_meV_per_atom": 9, "magnetic_order": "none"}, "notes_on_the_results": {"notes": ["Part of In 5p lies far down, among the s bands, which pull its lower mark down to −12.1 eV, and can pull its centre too, which comes out at −5.57 eV, so neither is given as a value.", "The rest of the states lies in shells that aren't named, such as most elements' outer s, or in no orbital, as between the atoms. At the conduction-band bottom it is so large that the named shells are a poor description. Most metals' empty p shells aren't projected on, so their neighbours' counts and shares take in part of that weight."]}, "run_times": {"this_property": ["Our DFT code, r²SCAN single point with density of states (8 atoms, 5×5×5 k-mesh, 11×11×11 k-mesh for the density of states): 6 s on 16 vCPUs (AMD EPYC)."]}}